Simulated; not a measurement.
{"formula": "CaInMo2O8", "space_group": "I-4", "property": "band gap and magnetic moments under pressure", "method": {"name": "r²SCAN+U (U = 2.7 eV on Mo), from cells of slightly less and more volume with the shape and atoms relaxed, at 0 K", "program": "dft", "known_error": "In our tests of r²SCAN on nine mostly stiff crystals without moments, the gap's dE/d ln V was on average 1.0 eV from the measured one and its dE/dP 7 meV per GPa, though a soft crystal's error per GPa can be many times that, and those tests say nothing of a magnet's slopes."}, "notes": ["The remaining notes are on the crystal's structure and ground state.", "The gap in r²SCAN+U may be too narrow, but a U on Mo or W can also open a gap in a crystal that is really a metal.", "r²SCAN+U can choose the wrong magnetic order, or give one to a crystal that really has none.", "A U can give moments to a compound with one d electron that really has none, as it does the metal SrVO₃, and VO₂, whose ions really pair."], "caution": "Some of these results are doubtful; see the notes after them.", "structure": {"cell": {"a": 5.094, "c": 11.222}, "sites": [["Ca", "2a", 0, 0, 0], ["In", "2c", 0, 0.5, 0.25], ["Mo", "2b", 0, 0, 0.5], ["Mo", "2d", 0, 0.5, 0.75], ["O", "8g", 0.1682, 0.2413, 0.4142], ["O", "8g", 0.186, 0.7572, 0.8302]], "relaxed_in": "r²SCAN+U (U = 2.7 eV on Mo)", "starting_structure": "a calculated one from the Alexandria database"}, "values": {"gap_slope_with_pressure_meV_per_GPa": null, "gap_slope_with_log_volume_eV": null, "least_direct_gap_slope_with_log_volume_eV": null, "log_moment_slope_with_log_volume": null, "hydrostatic_bulk_modulus_GPa": null}, "ground_state": {"method": "r²SCAN+U", "program": "dft", "energy_above_hull_meV_per_atom": 60, "band_gap_eV": 1.56, "magnetic_order": "antiferromagnetic"}, "notes_on_the_results": {"notes": ["Under pressure the cell has a strain that costs next to nothing, so no slope is given.", "Its elastic constants didn't settle whether the structure is mechanically stable, and these results are for it with its symmetry kept."]}, "run_times": {"this_property": ["r²SCAN+U relaxation in a fixed cell, 5 runs (24 atoms, 128 k-points, spin-polarised): from 36 s (1 step) to 3.9 min (5 steps) on 16 vCPUs, summing to 10 min."]}}